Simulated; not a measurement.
{"formula": "YPd3", "space_group": "P6_3/mmc", "property": "electric field gradients and quadrupole couplings", "method": {"name": "r²SCAN", "program": "our DFT code", "known_error": "In our tests on 74 crystals, 83 quadrupole couplings of various elements lay typically 10% from the measured ones, and within 25% four times in five, though small ones can be far off."}, "notes": ["The gradients are for atoms at rest. Vzz is the tensor's principal value of largest size. A coupling is the size of eQVzz/h, for the isotope's tabulated quadrupole moment Q (Stone, IAEA, INDC(NDS)-0833, 2021).", "The gradient at Pd is what is left of large parts that cancel. In our repeats of gradients over 0.3 × 10²¹ V/m² that passed our other checks, our DFT code's and VASP's sizes differed by over a quarter at 3 of 36 sites of Pd and 12 of 55 of Pt."], "caution": "Some of these results are doubtful; see the notes after them.", "values": {"sites": {"Y": {"Vzz_1e21_V_per_m2": -0.7, "asymmetry": 0.0}, "Pd": {"Vzz_1e21_V_per_m2": -5.2, "asymmetry": 0.8, "Vzz_axis": "at right angles to c", "isotope": "105Pd", "quadrupole_coupling_size_MHz": 82.9, "highest_NQR_line_MHz": 22.7}}}, "structure": {"cell": {"a": 5.845, "c": 4.684}, "sites": [["Y", "2c", "1/3", "2/3", 0.25], ["Pd", "6h", 0.8387, 0.6774, 0.25]], "relaxed_in": "r²SCAN", "starting_structure": "a calculated one from the Alexandria database"}, "ground_state": {"method": "r²SCAN", "program": "our DFT code", "energy_above_hull_meV_per_atom": 27, "magnetic_order": "none"}, "notes_on_the_results": {"notes": ["By Löwdin's projections, Pd's d orbitals hold 9.39 electrons, and dxy + dx²−y² − (dxz + dyz)/2 − dz² is −0.02, with z along the axis of Vzz. These counts move charge from anions to cations, so they compare only between sites with like neighbours, and to about 0.03 electron. A positive imbalance makes Vzz more positive, but uneven p orbitals, which aren't counted, often outweigh it.", "At Y, a coarser mesh of k-points may change the gradient by up to a quarter, or by 0.04 × 10²¹ V/m² where it is small.", "Where the asymmetry is near 1, Vzz's sign and axis say little.", "The remaining notes are on the crystal's structure and ground state.", "The crystal lies 27 meV per atom above another structure of this formula, a measured one (COD 1522384) in space group Pm-3m."]}, "run_times": {"this_property": ["Our DFT code, r²SCAN single point with electric field gradients (8 atoms, 3,528 k-points): 14 s on 16 vCPUs (Intel Xeon).", "Our DFT code, r²SCAN single point with electric field gradients (8 atoms, 1,694 k-points): 33 s on 4 vCPUs (Intel Xeon).", "Our DFT code, r²SCAN single point (8 atoms, 891 k-points): 29 s on 4 vCPUs (Intel Xeon).", "Together these used 7.9 vCPU-minutes."]}}